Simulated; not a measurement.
{"material": "amorphous Hf₈₀Si₂₀ oxide", "family": "optical oxide films and glasses", "design": {"base": "Hf", "second": "Si", "second_percent": 20, "third": null, "third_percent": 0, "fourth": null, "fourth_percent": 0}, "nominal_atomic_percent": {"Hf": 26.67, "O": 66.67, "Si": 6.67}, "method": "One cell of this glass, which learned potentials quenched from the melt and DFT then relaxed. One cell's values scatter about the glass's. Springs kept the hot anions from pairing. So fast a quench leaves more disorder than a real glass has, and the composition may really crystallise or unmix. VASP then calculated the cells in r²SCAN+rVV10 at one k-point, without spin. A cell counts as relaxed if no force is over 0.15 eV/Å. A learned potential proposes how the ions follow a strain or a field, and directions in which it slides are pinned. That can leave one cell's modulus a fifth too high. The moduli are Voigt's averages, an upper bound. Neighbours are counted within 1.32 times the cation's usual distance to its three nearest anions, and their means are over the cations. The mean bond length averages each kind of bond's median. The formation energy is from the elements' crystals and molecules, whose runs had their own cutoff and k-meshes, with no correction. The electrons' responses are plain r²SCAN's. The spectrum is of independent electrons on a finer mesh, with the empty bands raised by HSE06's shift. Tauc's line is fitted where α is 30,000 to 200,000 per cm, and no gap is given where it ends well below the cells' lowest transitions. The index is at 633 nm, from ε∞ in a finite field, with that spectrum's dispersion.", "check_against_measurements": {"summary": "Against measurements on dense films and bulk glasses of oxides and oxynitrides, this method's mean error, and its root-mean-square error in a change, were: density 1% low and 5% (45 cases); Young's modulus 18% low and 21% (29 cases); index 1% high and 3% (34 cases); dielectric constant κ 3% low and 37% (76 cases); Tauc gap 13% low and 23% (31 cases, and 1 with no value). Over amorphous materials of all sorts, they were 1% high and 2% for 50 bond lengths, and 1% high and 13% for 53 coordination numbers. No formation energy or thermal conductivity was compared.", "properties": {"density": {"bar": "met", "least_change_taken_as_resolved": "12%"}, "Young's modulus": {"bar": "missed, with an error in a change of 21% (23% among films), against a bar of 11% and 64% for predicting no change", "least_change_taken_as_resolved": "26%"}, "refractive index": {"bar": "missed, with an error in a change of 4.1% among films, against a bar of 3.5% and 19% for predicting no change", "least_change_taken_as_resolved": "7%"}, "dielectric constant κ": {"bar": "missed, with an error in a change of 37% (45% among films), against a bar of 15% and 90% for predicting no change", "least_change_taken_as_resolved": "57%"}, "Tauc gap": {"bar": "missed, with an error in a change of 23%, against a bar of 9% and 39% for predicting no change", "least_change_taken_as_resolved": "26%"}, "mean bond length": {"bar": "missed, with an error in a change of 2.7% among films, against a bar of 2% and 22% for predicting no change", "least_change_taken_as_resolved": "4%"}, "mean coordination number": {"bar": "missed, with an error in a change of 13% (15% among films), against a bar of 10% and 69% for predicting no change", "least_change_taken_as_resolved": "17%"}}}, "atoms_in_the_cell": {"Hf": 27, "O": 66, "Si": 6}, "density_g_per_cm3": 8.109, "youngs_modulus_gpa": 131.943, "mean_coordination": 5.848, "mean_bond_length_angstrom": 2.041, "formation_energy_ev_per_atom": -3.566, "static_dielectric_constant": 16.196, "refractive_index": 1.985, "tauc_gap_ev": 5.746, "bulk_modulus_gpa": 112.329, "shear_modulus_gpa": 50.583, "electronic_dielectric_constant": 3.838, "hse06_gap_between_levels_at_gamma_ev": 5.412, "failures": [], "structure_from_the_learned_potential": {"cubic_cell_side_angstrom": 10.737, "positions_angstrom": {"Hf": [[7.983, 7.33, 9.46], [8.579, 6.513, 2.188], [6.679, 2.465, 5.59], [0.27, 7.986, 10.236], [3.491, 5.744, 6.199], [0.991, 2.572, 6.644], [3.973, 3.903, 3.25], [1.447, 0.663, 9.928], [7.967, 1.254, 10.202], [9.334, 4.506, 10.252], [6.789, 4.298, 8.204], [9.821, 10.548, 7.832], [3.28, 9.291, 1.891], [4.745, 7.266, 9.662], [5.736, 10.21, 4.019], [0.627, 4.864, 3.906], [6.646, 9.835, 7.258], [5.615, 4.599, 0.541], [9.985, 1.526, 4.398], [9.358, 5.228, 6.398], [4.082, 3.051, 8.181], [4.497, 1.443, 0.455], [9.546, 8.293, 5.343], [1.886, 8.29, 7.379], [7.7, 3.434, 2.402], [6.407, 9.59, 0.992], [9.398, 9.805, 2.315]], "O": [[2.94, 0.015, 0.493], [2.505, 10.025, 6.749], [9.364, 2.923, 0.919], [10.589, 6.271, 5.157], [4.627, 8.694, 0.322], [7.733, 4.945, 0.856], [8.456, 9.555, 6.515], [7.287, 9.815, 2.885], [4.857, 10.715, 7.454], [8.612, 5.524, 8.501], [3.265, 1.799, 9.543], [8.074, 2.218, 3.993], [2.294, 7.724, 2.469], [1.341, 9.388, 9.223], [5.962, 8.563, 5.302], [4.29, 5.976, 0.355], [3.896, 0.376, 4.899], [10.399, 3.581, 5.273], [6.001, 0.329, 10.351], [4.936, 4.828, 7.375], [3.568, 7.22, 8.092], [1.312, 1.381, 4.938], [4.733, 6.147, 4.668], [5.927, 4.386, 2.601], [4.177, 3.275, 1.256], [2.309, 7.212, 5.807], [6.913, 6.892, 3.29], [6.309, 5.887, 9.506], [7.369, 7.814, 0.631], [3.052, 2.167, 3.17], [0.28, 3.076, 2.952], [2.402, 5.132, 2.563], [3.124, 1.939, 6.753], [5.941, 2.49, 7.448], [0.1, 8.98, 6.716], [8.406, 6.95, 6.269], [9.499, 6.545, 0.028], [6.376, 8.385, 8.689], [8.145, 3.15, 9.29], [2.403, 4.398, 5.083], [7.811, 0.334, 8.366], [2.161, 10.378, 3.138], [10.159, 0.941, 2.318], [9.378, 8.655, 9.044], [4.82, 8.479, 3.157], [7.693, 4.093, 6.346], [5.414, 3.392, 9.679], [8.875, 4.877, 3.272], [5.138, 3.079, 4.697], [1.141, 2.057, 0.566], [8.248, 10.422, 0.701], [9.872, 1.384, 6.432], [0.032, 4.24, 7.6], [4.946, 0.076, 2.136], [0.038, 9.11, 1.057], [0.982, 1.207, 8.046], [9.369, 7.997, 3.27], [6.774, 2.298, 0.993], [0.842, 6.632, 8.412], [6.591, 0.456, 5.517], [0.167, 6.044, 2.246], [9.735, 10.268, 4.315], [9.983, 0.687, 9.73], [1.715, 6.767, 0.196], [0.569, 4.473, 10.04], [2.445, 4.389, 7.983]], "Si": [[10.723, 2.277, 1.59], [2.559, 0.91, 3.985], [1.064, 5.037, 8.621], [3.615, 0.372, 6.557], [5.646, 7.382, 4.126], [1.71, 6.415, 1.766]]}}, "structure_relaxed_by_dft": {"cubic_cell_side_angstrom": 10.736, "positions_angstrom": {"Hf": [[7.986, 7.324, 9.437], [8.59, 6.51, 2.173], [6.683, 2.454, 5.592], [0.262, 7.994, 10.232], [3.484, 5.74, 6.207], [1.007, 2.593, 6.64], [3.985, 3.899, 3.229], [1.456, 0.666, 9.915], [7.961, 1.246, 10.191], [9.334, 4.495, 10.252], [6.787, 4.29, 8.201], [9.825, 10.543, 7.827], [3.271, 9.265, 1.879], [4.752, 7.272, 9.65], [5.724, 10.204, 4.018], [0.618, 4.869, 3.917], [6.65, 9.843, 7.254], [5.631, 4.609, 0.529], [9.987, 1.533, 4.408], [9.348, 5.23, 6.406], [4.082, 3.05, 8.195], [4.488, 1.433, 0.474], [9.542, 8.289, 5.338], [1.884, 8.29, 7.364], [7.695, 3.431, 2.405], [6.411, 9.586, 0.996], [9.392, 9.81, 2.328]], "O": [[2.93, 10.73, 0.482], [2.509, 10.025, 6.743], [9.371, 2.935, 0.938], [10.565, 6.285, 5.157], [4.631, 8.692, 0.313], [7.743, 4.94, 0.854], [8.457, 9.556, 6.512], [7.288, 9.823, 2.888], [4.859, 10.724, 7.448], [8.613, 5.51, 8.5], [3.268, 1.798, 9.556], [8.078, 2.232, 4.002], [2.293, 7.706, 2.511], [1.317, 9.396, 9.199], [5.946, 8.555, 5.296], [4.302, 5.993, 0.358], [3.892, 0.38, 4.893], [10.394, 3.589, 5.284], [5.991, 0.333, 10.355], [4.935, 4.828, 7.382], [3.562, 7.205, 8.079], [1.32, 1.39, 4.933], [4.722, 6.135, 4.659], [5.929, 4.4, 2.593], [4.19, 3.288, 1.244], [2.293, 7.2, 5.795], [6.917, 6.886, 3.283], [6.315, 5.887, 9.503], [7.381, 7.814, 0.625], [3.062, 2.158, 3.143], [0.286, 3.079, 2.965], [2.393, 5.125, 2.58], [3.129, 1.951, 6.756], [5.937, 2.494, 7.445], [0.1, 8.979, 6.708], [8.389, 6.959, 6.305], [9.496, 6.545, 0.013], [6.374, 8.384, 8.695], [8.135, 3.144, 9.301], [2.378, 4.38, 5.118], [7.806, 0.335, 8.364], [2.169, 10.364, 3.131], [10.167, 0.942, 2.331], [9.373, 8.662, 9.043], [4.83, 8.471, 3.134], [7.691, 4.086, 6.343], [5.419, 3.395, 9.676], [8.879, 4.874, 3.269], [5.148, 3.052, 4.672], [1.148, 2.049, 0.573], [8.25, 10.431, 0.708], [9.872, 1.387, 6.433], [0.037, 4.248, 7.609], [4.939, 0.057, 2.128], [0.041, 9.116, 1.061], [0.994, 1.213, 8.033], [9.359, 7.997, 3.264], [6.768, 2.297, 1.0], [0.839, 6.641, 8.422], [6.59, 0.443, 5.518], [0.159, 6.042, 2.244], [9.738, 10.265, 4.321], [9.976, 0.702, 9.719], [1.724, 6.795, 0.207], [0.575, 4.482, 10.056], [2.449, 4.39, 7.998]], "Si": [[10.732, 2.278, 1.602], [2.557, 0.908, 3.972], [1.07, 5.044, 8.634], [3.612, 0.383, 6.552], [5.644, 7.37, 4.118], [1.71, 6.413, 1.776]]}}, "run_times": ["melt and quench on the learned potential PET-MAD-S 1.6, 4 runs (99 to 102 atoms): 4,720 to 8,307 s each on 4 vCPUs (AMD EPYC, Intel Xeon).", "r²SCAN+rVV10 relaxation in VASP, 6 runs (99 to 102 atoms): 295 to 596 s each on 16 vCPUs (AMD EPYC).", "r²SCAN response to a field in VASP, 4 runs (99 to 102 atoms): 1,277 to 1,875 s each on 16 vCPUs (AMD EPYC).", "r²SCAN+rVV10 force constants in VASP, 4 runs (99 to 102 atoms): 483 to 808 s each on 16 vCPUs (AMD EPYC, Intel Xeon).", "r²SCAN+rVV10 elastic constants in VASP, 5 runs (99 to 102 atoms): 859 to 2,600 s each on 16 vCPUs (AMD EPYC, Intel Xeon).", "HSE06 levels in VASP, 4 runs (99 to 102 atoms): 155 to 281 s each on 16 vCPUs (AMD EPYC, Intel Xeon).", "r²SCAN optical spectrum in VASP, 4 runs (99 to 102 atoms): 449 to 771 s each on 16 vCPUs (AMD EPYC, Intel Xeon).", "melt and quench on the learned potential PET-MAD-S 1.6 (with VASP's single points, to correct its pressure), 2 runs (102 atoms): 6,279 to 7,161 s each on 4 vCPUs (AMD EPYC).", "r²SCAN+rVV10 elastic constants in VASP, with no result: 1,302 s on 16 vCPUs (AMD EPYC)."]}